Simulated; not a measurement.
{"material": "amorphous Y₆₉Si₁₈La₁₃ oxynitride with 25% N", "family": "amorphous high-κ oxides", "design": {"base": "Y", "second": "Si", "second_percent": 18, "third": "La", "third_percent": 13, "fourth": null, "fourth_percent": 0, "nitrogen": 25}, "nominal_atomic_percent": {"La": 5.39, "N": 14.64, "O": 43.92, "Si": 7.46, "Y": 28.59}, "method": "One cell of this glass, which learned potentials quenched from the melt and DFT then relaxed. One cell's values scatter about the glass's. Springs kept the hot anions from pairing. So fast a quench leaves more disorder than a real glass has, and the composition may really crystallise or unmix. VASP then calculated the cells in r²SCAN+rVV10 at one k-point, without spin. A cell counts as relaxed if no force is over 0.15 eV/Å. A learned potential proposes how the ions follow a strain or a field, and directions in which it slides are pinned. That can leave one cell's modulus a fifth too high. The moduli are Voigt's averages, an upper bound. Neighbours are counted within 1.32 times the cation's usual distance to its three nearest anions, and their means are over the cations. The mean bond length averages each kind of bond's median. The formation energy is from the elements' crystals and molecules, whose runs had their own cutoff and k-meshes, with no correction. The electrons' responses are plain r²SCAN's. The spectrum is of independent electrons on a finer mesh, with the empty bands raised by HSE06's shift. Tauc's line is fitted where α is 30,000 to 200,000 per cm, and no gap is given where it ends well below the cells' lowest transitions. The index is at 633 nm, from ε∞ in a finite field, with that spectrum's dispersion.", "check_against_measurements": {"summary": "Against measurements on dense films and bulk glasses of oxides and oxynitrides, this method's mean error, and its root-mean-square error in a change, were: density 1% low and 5% (45 cases); Young's modulus 18% low and 21% (29 cases); index 1% high and 3% (34 cases); dielectric constant κ 3% low and 37% (76 cases); Tauc gap 13% low and 23% (31 cases, and 1 with no value). Over amorphous materials of all sorts, they were 1% high and 2% for 50 bond lengths, and 1% high and 13% for 53 coordination numbers. No formation energy or thermal conductivity was compared.", "properties": {"density": {"bar": "met", "least_change_taken_as_resolved": "12%"}, "Young's modulus": {"bar": "missed, with an error in a change of 21% (23% among films), against a bar of 11% and 64% for predicting no change", "least_change_taken_as_resolved": "26%"}, "refractive index": {"bar": "missed, with an error in a change of 4.1% among films, against a bar of 3.5% and 19% for predicting no change", "least_change_taken_as_resolved": "7%"}, "dielectric constant κ": {"bar": "missed, with an error in a change of 37% (45% among films), against a bar of 15% and 90% for predicting no change", "least_change_taken_as_resolved": "57%"}, "Tauc gap": {"bar": "missed, with an error in a change of 23%, against a bar of 9% and 39% for predicting no change", "least_change_taken_as_resolved": "26%"}, "mean bond length": {"bar": "missed, with an error in a change of 2.7% among films, against a bar of 2% and 22% for predicting no change", "least_change_taken_as_resolved": "4%"}, "mean coordination number": {"bar": "missed, with an error in a change of 13% (15% among films), against a bar of 10% and 69% for predicting no change", "least_change_taken_as_resolved": "17%"}}}, "atoms_in_the_cell": {"La": 6, "N": 15, "O": 44, "Si": 7, "Y": 29}, "density_g_per_cm3": 4.936, "youngs_modulus_gpa": 90.1, "mean_coordination": 5.595, "mean_bond_length_angstrom": 2.28, "formation_energy_ev_per_atom": -3.097, "bulk_modulus_gpa": 85.813, "shear_modulus_gpa": 34.0, "failures": [], "structure_from_the_learned_potential": {"cubic_cell_side_angstrom": 11.488, "positions_angstrom": {"La": [[6.057, 4.443, 5.06], [8.333, 8.197, 2.433], [11.111, 8.916, 4.69], [9.032, 1.511, 3.851], [10.082, 5.117, 3.175], [3.683, 9.098, 4.991]], "N": [[5.75, 2.255, 9.043], [2.957, 9.559, 0.564], [7.28, 7.941, 6.916], [5.336, 8.872, 9.783], [2.223, 2.31, 3.993], [6.546, 1.77, 2.512], [2.017, 9.58, 3.201], [5.537, 4.826, 7.231], [9.147, 4.793, 7.137], [7.457, 10.72, 1.981], [6.295, 10.895, 7.982], [10.189, 2.578, 5.792], [1.21, 9.074, 9.321], [3.271, 6.467, 8.6], [8.904, 7.409, 4.633]], "O": [[2.176, 4.753, 6.32], [8.722, 6.042, 1.538], [4.086, 9.251, 7.43], [7.464, 2.8, 6.614], [0.979, 4.694, 2.192], [1.547, 9.041, 6.111], [4.776, 1.594, 4.783], [10.605, 8.809, 1.807], [8.961, 2.332, 9.355], [10.624, 11.135, 4.05], [10.173, 2.888, 2.135], [4.824, 5.526, 0.765], [8.436, 1.148, 0.408], [0.257, 3.233, 11.085], [0.072, 6.346, 7.687], [6.404, 7.748, 1.231], [4.687, 9.268, 2.692], [9.976, 9.215, 6.585], [2.707, 0.037, 5.456], [1.615, 6.811, 11.277], [8.973, 11.342, 8.131], [3.363, 6.948, 5.044], [0.501, 3.097, 8.442], [5.908, 0.521, 0.042], [3.102, 2.776, 0.893], [1.886, 1.366, 10.012], [6.813, 9.264, 4.625], [7.685, 4.032, 10.917], [6.257, 6.745, 4.406], [4.375, 4.554, 3.444], [6.928, 6.374, 9.513], [2.709, 6.636, 2.328], [0.163, 5.894, 4.812], [3.784, 11.113, 9.226], [3.433, 2.124, 6.821], [9.703, 7.901, 9.14], [0.576, 0.376, 1.456], [10.766, 10.99, 10.57], [3.777, 0.118, 2.461], [7.969, 9.967, 10.847], [7.353, 0.442, 5.239], [8.364, 3.972, 4.484], [0.299, 0.054, 7.708], [2.638, 3.778, 9.939]], "Si": [[7.057, 0.777, 1.278], [4.968, 10.073, 8.613], [8.823, 3.573, 6.049], [7.301, 7.763, 5.195], [3.297, 10.06, 2.15], [3.161, 1.637, 5.273], [1.273, 2.871, 9.852]], "Y": [[2.755, 5.038, 0.529], [2.233, 5.118, 4.053], [7.535, 0.63, 9.673], [3.126, 8.148, 10.097], [0.151, 7.065, 9.681], [1.218, 0.139, 3.626], [4.203, 1.655, 10.422], [4.81, 6.772, 2.618], [4.336, 2.432, 2.64], [6.015, 11.222, 3.673], [1.377, 10.987, 10.977], [9.429, 3.038, 11.4], [3.549, 4.161, 7.909], [9.736, 10.73, 0.861], [0.036, 4.386, 6.615], [1.305, 8.094, 1.595], [7.285, 4.034, 8.676], [5.755, 1.434, 6.949], [2.023, 6.974, 6.878], [5.375, 6.892, 7.926], [9.433, 6.977, 6.971], [10.634, 9.941, 8.616], [10.326, 1.59, 7.814], [2.173, 10.694, 7.559], [7.578, 8.5, 9.322], [5.814, 9.687, 0.434], [0.914, 2.617, 1.706], [6.892, 5.825, 0.148], [7.928, 10.277, 6.484]]}}, "structure_relaxed_by_dft": {"cubic_cell_side_angstrom": 11.501, "positions_angstrom": {"La": [[6.162, 4.493, 5.046], [8.29, 8.236, 2.403], [11.103, 8.936, 4.637], [9.053, 1.584, 3.868], [10.142, 5.222, 3.173], [3.64, 9.174, 4.928]], "N": [[5.718, 2.332, 9.087], [2.966, 9.628, 0.456], [7.345, 7.972, 6.935], [5.283, 8.885, 9.673], [2.25, 2.406, 3.988], [6.623, 1.747, 2.526], [2.01, 9.662, 3.107], [5.558, 4.822, 7.173], [9.176, 4.79, 7.175], [7.576, 10.69, 2.004], [6.288, 10.994, 7.981], [10.229, 2.472, 5.938], [1.253, 8.792, 8.969], [3.34, 6.475, 8.53], [8.926, 7.499, 4.637]], "O": [[2.18, 4.809, 6.33], [8.706, 6.054, 1.532], [4.072, 9.418, 7.317], [7.478, 2.79, 6.643], [0.997, 4.798, 2.25], [1.53, 9.074, 5.982], [4.721, 1.411, 4.783], [10.643, 8.684, 2.169], [9.06, 2.278, 9.452], [10.635, 11.202, 3.668], [10.241, 2.963, 2.182], [4.827, 5.606, 0.784], [8.609, 1.084, 0.482], [0.225, 3.451, 11.123], [0.075, 6.246, 7.713], [6.384, 7.799, 1.157], [4.7, 9.434, 2.624], [10.091, 9.298, 6.676], [2.472, 0.134, 5.511], [1.602, 6.861, 11.275], [9.07, 11.301, 8.257], [3.39, 7.022, 5.078], [0.577, 3.101, 8.492], [6.005, 0.549, 0.074], [3.15, 2.928, 0.969], [1.951, 1.585, 10.305], [6.778, 9.312, 4.688], [7.707, 4.035, 10.921], [6.296, 6.801, 4.407], [4.423, 4.608, 3.462], [6.852, 6.328, 9.502], [2.727, 6.755, 2.331], [0.148, 5.983, 4.861], [3.723, 11.171, 9.206], [3.45, 2.222, 6.786], [9.679, 7.77, 9.164], [0.569, 0.508, 1.331], [11.052, 10.053, 11.089], [3.587, 0.244, 2.323], [7.796, 10.004, 10.683], [7.477, 0.429, 5.219], [8.498, 3.956, 4.542], [0.441, 0.038, 8.611], [2.607, 4.012, 9.999]], "Si": [[7.188, 0.731, 1.308], [4.939, 10.15, 8.57], [8.885, 3.518, 6.134], [7.33, 7.825, 5.217], [3.285, 10.15, 2.041], [3.117, 1.665, 5.283], [1.303, 3.032, 9.95]], "Y": [[2.764, 5.127, 0.593], [2.284, 5.2, 4.109], [7.553, 0.594, 9.726], [3.109, 8.098, 10.037], [0.115, 6.918, 9.695], [1.293, 0.213, 3.522], [4.254, 1.696, 10.52], [4.827, 6.846, 2.616], [4.369, 2.454, 2.677], [6.103, 11.226, 3.694], [1.439, 11.053, 10.856], [9.441, 3.067, 11.492], [3.555, 4.222, 7.937], [10.117, 10.835, 1.329], [0.084, 4.333, 6.64], [1.268, 8.165, 1.539], [7.295, 4.072, 8.686], [5.712, 1.501, 6.999], [1.965, 7.059, 6.925], [5.366, 6.908, 7.814], [9.519, 6.97, 6.93], [10.59, 9.812, 8.881], [10.441, 1.529, 8.002], [2.063, 10.561, 7.563], [7.538, 8.422, 9.28], [5.828, 9.722, 0.301], [0.956, 2.729, 1.714], [6.884, 5.82, 0.143], [7.986, 10.332, 6.55]]}}, "run_times": ["melt and quench on the learned potential PET-MAD-S 1.6 (with VASP's single points, to correct its pressure), 6 runs (99 to 104 atoms): 4,924 to 7,216 s each on 4 vCPUs (AMD EPYC, Intel Xeon).", "r²SCAN+rVV10 relaxation in VASP, 6 runs (99 to 104 atoms): 311 to 2,035 s each on 16 vCPUs (AMD EPYC, Intel Xeon).", "r²SCAN response to a field in VASP, 4 runs (99 to 104 atoms): 1,614 to 3,369 s each on 16 vCPUs (AMD EPYC, Intel Xeon).", "r²SCAN+rVV10 force constants in VASP, 4 runs (99 to 104 atoms): 365 to 942 s each on 16 vCPUs (AMD EPYC, Intel Xeon).", "r²SCAN+rVV10 elastic constants in VASP, 6 runs (99 to 104 atoms): 781 to 1,503 s each on 16 vCPUs (AMD EPYC, Intel Xeon).", "HSE06 levels in VASP, 4 runs (99 to 104 atoms): 241 to 464 s each on 16 vCPUs (AMD EPYC, Intel Xeon).", "r²SCAN optical spectrum in VASP, 4 runs (99 to 104 atoms): 709 to 1,417 s each on 16 vCPUs (AMD EPYC, Intel Xeon)."]}